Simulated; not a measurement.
{"formula": "Sc4Ru3Ag", "space_group": "R-3m", "property": "optical response and colour of a metal", "method": {"name": "r²SCAN", "program": "dft", "known_error": "In our tests on 21 metals, its reflectance near 633 nm missed the measured one by 4 percentage points in the median, but by 19 to 28 in copper, TiN and AuAl₂, and in an earlier test by 38 in VN."}, "notes": ["The spectrum is that of independent particles, without local fields or spin–orbit coupling. The free electrons' damping isn't calculated, but taken as 0.1 eV. The transitions between bands are smeared by 0.1 eV, and their lifetimes, which would smooth peaks and dips, are left out.", "A reflectance is a flat surface's at normal incidence, and the colour is that of its mirror reflection in daylight. They and ε are means over polarisations. The film is free-standing and has that mean ε, and the sunlight is AM1.5G. The sphere is far smaller than the wavelength, and a value for a range is a mean over photon energy. The dip is the lowest clear local minimum from 390 to 750 nm, and its place is only rough.", "The lowest plasmon is taken as the first energy at which ε₁ rises through zero with an ε₂ under 2, or under 5 if that zero is sharp. The strongest peak of energy loss can lie far higher. Over 8 eV ε₁ often grazes zero, so the plasmon can be many eV wide, and another zero could have counted. Its energy hasn't been tested against measurement."], "values": {"unscreened_plasma_energy_of_free_electrons_eV": 4.62, "polarisation_of_plasmon_and_onset": "none, as they are those of the mean ε", "lowest_plasmon_eV": 11.35, "interband_onset_eV": null, "reflectance_percent": {"450 nm": 40, "550 nm": 45, "633 nm": 47, "650 nm": 49}, "permittivity_at_633_nm": {"ε1": -0.53, "ε2": 13}, "dip_in_reflectance": {"wavelength_nm": 410, "reflectance_percent": 38}, "interband_ε2": {"0.5 eV": 100, "0.75 eV": 42, "1 eV": 32, "1.25 eV": 23, "1.5 eV": 15, "2 eV": 12, "3 eV": 11, "5 eV": 12}, "plasmonic_quality_−ε1/ε2_at_633_nm": 0.04, "colour_CIELAB": {"L*": 72, "a*": -1, "b*": 4, "C*": 4}, "sunlight_absorbed_by_an_opaque_piece_percent": 42, "daylight_through_a_10_nm_film_percent": 33, "width_of_hyperbolic_range_eV": 0.0, "absorption_of_a_small_sphere_in_water_um2_per_um3": {"400 to 700 nm": 16, "700 to 1350 nm": 6.9}, "mean_interband_ε2_from_800_to_2500_nm": 36}, "structure": {"cell": {"a": 4.594, "c": 22.298}, "sites": [["Sc", "6c", 0, 0, 0.1205], ["Sc", "6c", 0, 0, 0.3707], ["Ru", "3a", 0, 0, 0], ["Ru", "6c", 0, 0, 0.2489], ["Ag", "3b", 0, 0, 0.5]], "relaxed_in": "r²SCAN", "starting_structure": "a calculated one from the Alexandria database"}, "ground_state": {"method": "r²SCAN", "program": "dft", "energy_above_hull_meV_per_atom": 17, "magnetic_order": "none"}, "notes_on_the_results": {"notes": ["The mean ε₁ first rises through zero at 1.99 eV, but with an ε₂ of 12 that is too damped to count as a plasmon. The lowest zero that is sharp, or has little loss, is the plasmon at 11.35 eV.", "Up to 8 eV, the mean ε₂ of the transitions between bands has a local peak of 18 at 3.8 eV. It is already over 1 at 0.3 eV, the lowest energy that is looked at, so no onset is given. A clear window, in which it stays under 1 just above the plasmon, is looked for only where the plasmon lies under 5 eV.", "At 633 nm, depending on the polarisation, it reflects 46% across c and 49% along c, a contrast of 3 points.", "Between 0.5 and 5 eV, a small sphere of it in water absorbs with its most prominent peak at 2.93 eV, where its cross-section for each volume is 19 μm² per μm³ and ε is 3.8 + 11i for the polarisation that absorbs most. By 5 eV that cross-section has risen further, to 45. The sphere's plasmon needs ε₁ near −3.5 and a small ε₂.", "From 1.97 eV to 2.03 eV, ε₁ is negative for one polarisation and positive for another. But to count as hyperbolic it has to be larger in size than ε₂ in both, and no such range is 0.05 eV wide. Within that stretch it comes nearest at 2.00 eV, where ε is 0.53 + 12i across c and −0.62 + 13i along c."]}, "run_times": {"this_property": ["r²SCAN single point with independent-particle optics (8 atoms, 500 k-points, 132 bands, k·p interpolation between the k-points): 89 s on 4 vCPUs (AMD EPYC)."]}}